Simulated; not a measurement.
{"formula": "Li6Ir2O7", "space_group": "P-1", "property": "electric field gradients and quadrupole couplings", "method": {"name": "r²SCAN", "program": "dft", "known_error": "These runs use's own PAW data, which differ from the ground state's."}, "notes": ["The gradients are for atoms at rest. Vzz is the tensor's principal value of largest size. A coupling is the size of eQVzz/h, for the isotope's tabulated quadrupole moment Q (Stone, IAEA, INDC(NDS)-0833, 2021). A site's number counts its element's sites in the structure's order.", "Spin–orbit coupling is left out, which can move the gradients at and beside Ir. In our tests it moved some heavy elements' by next to nothing, and Bi's in Bi₂Se₃ by over half."], "caution": "Some of these results are doubtful; see the notes after them.", "structure": {"cell": {"a": 5.022, "b": 4.993, "c": 5.863, "alpha": 72.69, "beta": 89.71, "gamma": 83.59}, "sites": [["Li", "2i", 0.1221, 0.2716, 0.1698], ["Li", "2i", 0.1217, 0.3011, 0.6912], ["Li", "2i", 0.4326, 0.7235, 0.5631], ["Ir", "2i", 0.3814, 0.7714, 0.0609], ["O", "1a", 0, 0, 0], ["O", "2i", 0.2404, 0.5262, 0.3559], ["O", "2i", 0.2743, 0.5097, 0.8868], ["O", "2i", 0.4921, 0.0036, 0.2644]], "relaxed_in": "r²SCAN", "starting_structure": "a calculated one from the Open Quantum Materials Database"}, "values": {"sites": {"Li1": {"Vzz_1e21_V_per_m2": -0.177, "asymmetry": 0.47, "isotope": "7Li", "quadrupole_coupling_size_MHz": 0.171, "highest_NQR_line_MHz": 0.089}, "Li2": {"Vzz_1e21_V_per_m2": 0.168, "asymmetry": 0.36, "isotope": "7Li", "quadrupole_coupling_size_MHz": 0.163, "highest_NQR_line_MHz": 0.083}, "Li3": {"Vzz_1e21_V_per_m2": 0.047, "asymmetry": 0.45, "isotope": "7Li", "quadrupole_coupling_size_MHz": 0.046, "highest_NQR_line_MHz": 0.024}, "Ir": {"Vzz_1e21_V_per_m2": -26.4, "asymmetry": 0.51, "Vzz_axis": "towards a neighbouring O", "isotope": "191Ir", "quadrupole_coupling_size_MHz": 520, "highest_NQR_line_MHz": 271}, "O1": {"Vzz_1e21_V_per_m2": 16.4, "asymmetry": 0.15, "isotope": "17O", "quadrupole_coupling_size_MHz": 10.2, "highest_NQR_line_MHz": 3.04}, "O2": {"Vzz_1e21_V_per_m2": 11.2, "asymmetry": 0.63, "isotope": "17O", "quadrupole_coupling_size_MHz": 6.94, "highest_NQR_line_MHz": 1.95}, "O3": {"Vzz_1e21_V_per_m2": -9.48, "asymmetry": 0.82, "isotope": "17O", "quadrupole_coupling_size_MHz": 5.87, "highest_NQR_line_MHz": 1.6}, "O4": {"Vzz_1e21_V_per_m2": -12.2, "asymmetry": 0.18, "isotope": "17O", "quadrupole_coupling_size_MHz": 7.53, "highest_NQR_line_MHz": 2.25}}}, "ground_state": {"method": "r²SCAN", "program": "dft", "energy_above_hull_meV_per_atom": 51, "magnetic_order": "none"}, "notes_on_the_results": {"notes": ["By Löwdin's projections in the DFT code, Ir's d orbitals hold 7.08 electrons, and dxy + dx²−y² − (dxz + dyz)/2 − dz² is −0.54, with z along the axis of Vzz. These counts move charge from anions to cations, so they compare only between sites with like neighbours, and to about 0.03 electron. A positive imbalance makes Vzz more positive, but uneven p orbitals, which aren't counted, often outweigh it.", "The gradient at Ir is less sure than the known error says.", "Where the asymmetry is near 1, Vzz's sign and axis say little.", "The remaining notes are on the crystal's structure and ground state.", "In r²SCAN, a gap as narrow as this crystal's is often half the real one, or less."]}, "run_times": {"this_property": ["r²SCAN single point with electric field gradients (15 atoms, 320 k-points): 66 s on 4 vCPUs (Intel Xeon).", "r²SCAN single point (15 atoms, 320 k-points): 16 s on 16 vCPUs (Intel Xeon).", "Together these used 8.7 vCPU-minutes."]}}